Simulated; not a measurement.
{"formula": "Cs3CeAc2O6", "space_group": "C2/m", "property": "magnetic ground state among collinear orders", "method": {"name": "r²SCAN+U (U = 1 eV on Ce)", "program": "dft", "known_error": "On oxides and halides of Ce and uranium we have tested it on only two measured magnets, which are too few to give its error."}, "notes": ["The moments are spins alone, and a site's is that within a sphere whose radius is about 0.4 of its atom's shortest bond.", "The values with spin–orbit coupling rest on a further run, with no atom moved and the spins started along c. All the others leave it out. A small change in Ce's spin doesn't show that the coupling matters little.", "The electrons with a U may settle in several states, and this is the lowest that a search found in this cell. The moment on Ce is the spin alone, without the orbital moment, which opposes the spin and is usually larger.", "In our tests on UO₂, CeO₂ and CeF₃, the gap in r²SCAN+U was about 1 to 3 eV too narrow (against the measured gaps in Chen and Kaltsoyannis, J. Phys. Chem. C 126, 11426, 2022; Lukens et al., Chemical Science, 2023; and Itoh et al., Journal of Luminescence, 2009)."], "caution": "Some of these results are doubtful; see the notes after them.", "structure": {"cell": {"a": 6.649, "b": 11.515, "c": 7.271, "beta": 107.69}, "sites": [["Cs", "2a", 0, 0, 0], ["Cs", "4g", 0, 0.3355, 0], ["Ce", "2d", 0, 0.5, 0.5], ["Ac", "4h", 0, 0.1668, 0.5], ["O", "4i", 0.2355, 0, 0.6737], ["O", "8j", 0.2184, 0.3391, 0.6728]], "relaxed_in": "r²SCAN+U (U = 1 eV on Ce)", "starting_structure": "a calculated one from the Alexandria database"}, "values": {"magnetic_order": "ferromagnetic", "kind_of_order_is_decided_in_this_method": false, "net_moment_μB_per_formula_unit": 1.0, "magnetisation_T": 0.044, "site_moments_μB": {"Ce": 0.93}, "with_spin_orbit": {"sizes_of_spin_moments_μB": {"Ce": 0.92}, "net_spin_moment_μB_per_formula_unit": 0.99}, "without_it_on_the_same_k_points": {"sizes_of_spin_moments_μB": {"Ce": 0.93}, "net_spin_moment_μB_per_formula_unit": 1.0}, "list_of_orders": [{"order": "spins opposed in none of the Ce–Ce pairs at 6.65 Å and all at 7.27 Å", "energy_meV_per_magnetic_atom": 0.0}, {"order": "parallel spins", "energy_meV_per_magnetic_atom": 0}, {"order": "spins opposed in 2/3 of the Ce–Ce pairs at 6.65 Å and none at 7.27 Å", "energy_meV_per_magnetic_atom": 0.1}, {"order": "spins opposed in 2/3 of the Ce–Ce pairs at 6.65 Å and all at 7.27 Å", "energy_meV_per_magnetic_atom": 0.1}]}, "ground_state": {"method": "r²SCAN+U", "program": "dft", "energy_above_hull_meV_per_atom": 6}, "notes_on_the_results": {"notes": ["By their coarse meshes of k-points, the list's energies can be several meV off.", "The lowest orders that were compared lie within 1 meV per magnetic atom of each other, so in this method the crystal would order only below about 10 K, if at all, unless other pairs of spins couple more strongly.", "The magnetic order is undecided, since the lowest states are too close to rank with confidence. One of them has opposed spins and no net moment, and the values are for another.", "This is the lowest state found from seven collinear starts. The list's distances and energies, per Ce, are from rougher runs with fewer k-points, on the structure relaxed from parallel spins. With the full k-points, and relaxed only where that promised a gain, the best other state lies within 0.1 meV per Ce of it. The list leaves out the state without moments, which lies at +751."]}}